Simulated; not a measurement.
{"formula": "BaLaTi2O6", "space_group": "P4/mmm", "property": "optical response and colour of a metal", "method": {"name": "r²SCAN+U (U = 1.4 eV on Ti)", "program": "dft", "known_error": "In our tests on 21 metals, its reflectance near 633 nm missed the measured one by 4 percentage points in the median, but by 19 to 28 in copper, TiN and AuAl₂, and in an earlier test by 38 in VN."}, "notes": ["The spectrum is that of independent particles, without local fields or spin–orbit coupling. The free electrons' damping isn't calculated, but taken as 0.1 eV. The transitions between bands are smeared by 0.1 eV, and their lifetimes, which would smooth peaks and dips, are left out.", "A reflectance is a flat surface's at normal incidence, and the colour is that of its mirror reflection in daylight. They and ε are means over polarisations. The film is free-standing and has that mean ε, and the sunlight is AM1.5G. The sphere is far smaller than the wavelength, and a value for a range is a mean over photon energy.", "These are the figures of the magnetic order that is given, and can change much with that order. The plasma energy and colour can be far off if the moments are false. r²SCAN+U misplaces the f levels of La, so the transitions from or to them are unreliable.", "The lowest plasmon is taken as the first energy at which ε₁ rises through zero with an ε₂ under 2, or under 5 if that zero is sharp. The strongest peak of energy loss can lie far higher.", "The remaining notes are on the crystal's structure and ground state.", "r²SCAN+U can choose the wrong magnetic order, or give one to a crystal that really has none.", "A U can give moments to a compound with one d electron that really has none, as it does the metal SrVO₃, and VO₂, whose ions really pair."], "caution": "The crystal's structure or ground state is in some doubt; see the notes after the results.", "values": {"unscreened_plasma_energy_of_free_electrons_eV": 2.69, "least_unscreened_plasma_energy_over_polarisations_eV": 2.62, "polarisation_of_plasmon_and_onset": "none, as they are those of the mean ε", "lowest_plasmon_eV": 1.21, "interband_onset_eV": null, "width_of_clear_window_above_plasmon_eV": 2.95, "reflectance_percent": {"450 nm": 12, "550 nm": 11, "633 nm": 9, "650 nm": 8}, "permittivity_at_633_nm": {"ε1": 3.2, "ε2": 0.55}, "interband_ε2": {"0.5 eV": 1.2, "0.75 eV": 0.52, "1 eV": 0.31, "1.25 eV": 0.17, "1.5 eV": 0.4, "2 eV": 0.41, "3 eV": 0.17, "5 eV": 5.1}, "colour_CIELAB": {"L*": 39, "a*": -5, "b*": -5, "C*": 7}, "sunlight_absorbed_by_an_opaque_piece_percent": 76, "daylight_through_a_10_nm_film_percent": 93, "width_of_hyperbolic_range_eV": 0.0, "absorption_of_a_small_sphere_in_water_um2_per_um3": {"400 to 700 nm": 2.1, "700 to 1350 nm": 14}, "mean_interband_ε2_from_800_to_2500_nm": 0.42}, "structure": {"cell": {"a": 3.979, "c": 7.919}, "sites": [["Ba", "1a", 0, 0, 0], ["La", "1b", 0, 0, 0.5], ["Ti", "2h", 0.5, 0.5, 0.2529], ["O", "1c", 0.5, 0.5, 0], ["O", "1d", 0.5, 0.5, 0.5], ["O", "4i", 0, 0.5, 0.2676]], "relaxed_in": "r²SCAN+U (U = 1.4 eV on Ti)", "starting_structure": "a calculated one, made by putting other elements into a structure from the Materials Project or the Crystallography Open Database and relaxing it with the learned potential PET-OMat"}, "ground_state": {"method": "r²SCAN+U", "program": "dft", "energy_above_hull_meV_per_atom": 3, "magnetic_order": "ferromagnetic"}, "notes_on_the_results": {"notes": ["The free electrons' plasma energy is 2.69 eV (2.7 across c and 2.6 along c). With the transitions between bands, the lowest plasmon lies at 1.21 eV, where the mean ε₁ rises through zero and ε₂, with the free electrons' part, is 0.59.", "Up to 8 eV, the mean ε₂ of the transitions between bands has local peaks of 0.59 at 1.8 eV, 0.63 at 2.5 eV and 5.9 at 5.2 eV. It is already over 1 at 0.3 eV, the lowest energy that is looked at, so no onset is given. But it falls under 1 higher up. Counting only energies below 5 eV, it stays there longest from 0.55 eV, and that stretch ends at 4.16 eV. It stays under 1 from the plasmon up to 4.16 eV, which is a clear window of 2.95 eV.", "Between 0.5 and 5 eV, a small sphere of it in water absorbs with its most prominent peak at 0.95 eV, where its cross-section for each volume is 88 μm² per μm³ and ε is −3.5 + 1.1i for the polarisation that absorbs most. The sphere's plasmon needs ε₁ near −3.5 and a small ε₂.", "The remaining notes are on the crystal's structure and ground state.", "The Ti ions lie on a symmetry axis and, by a rough count from the net moment, may have their d level partly filled, and no run started from a Jahn–Teller distortion that alternates from ion to ion. So r²SCAN+U could have missed a gap that needs such a distortion, or an order of the orbitals or charges.", "The crystal comes out as a metal with its U, which suits insulators: a U favours moments, and an order of charges or orbitals that would open a gap can be missed."]}, "run_times": {"this_property": ["r²SCAN+U single point with independent-particle optics (10 atoms, 784 k-points, 68 empty bands, spin-polarised): 29 min on 16 vCPUs (AMD EPYC)."]}}